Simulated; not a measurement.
{"formula": "Sc2MgP2", "space_group": "P4/mbm", "property": "orbital make-up of the electronic states", "method": {"name": "r²SCAN, with Löwdin's projections of the states", "program": "our DFT code", "known_error": "In our tests on 61 crystals, our DFT code and VASP agreed within 0.05 eV on a centre and 1 point on a share nine times in ten, but another choice of orbitals often changes a share by 10 to 60% of itself, and typically moves a centre by 0.1 eV, or by 0.3 for an early metal's d and 0.7 for a metal's p."}, "notes": ["Our DFT code projects the states on free atoms' orbitals, made orthogonal by Löwdin's method, and our own script averages over energy, so counts and shares are approximate.", "A shell's centre is the mean energy of the middle 80% of its filled states, over all its element's atoms, and its marks are the means around their 10% and 90% points. Its count includes its share of the bonds, so a formally empty shell has one too.", "Energies are from the Fermi level, and states are counted down to −17 eV. A shell may have gaps between its marks, so its centre is a mean and needn't be a level. Weight in a distant band can pull a mark far out, and the centre too.", "Densities of states are of both spins, and are converged to about 5%, except beside narrow peaks and in dips. Those at the Fermi level are averaged over about 0.1 eV, so beside a steep edge they take in its tail.", "The rest of the states lies in shells that aren't named, such as most elements' outer s, or in no orbital, as between the atoms. Most metals' empty p shells aren't projected on, so their neighbours' counts and shares take in part of that weight.", "The d shell of Sc is wide enough to take in part of the neighbours' states, so its weight in the filled states and at the Fermi level can be too high."], "values": {"filled_shells": {"Sc 3d": {"electrons_per_atom": 2.0, "centre_eV": -2.7, "lower_mark_eV": null, "upper_mark_eV": -0.7}, "P 3p": {"electrons_per_atom": 4.2, "centre_eV": -3.63, "lower_mark_eV": -5.5, "upper_mark_eV": -1.6}}, "states_at_the_fermi_level_per_eV_per_atom": 0.11, "mean_states_per_eV_per_atom_in_ranges_from_the_fermi_level": {"−1.5 to 0 eV": 0.31, "−0.3 to 0 eV": 0.093, "0 to 0.3 eV": 0.2, "0 to 1.5 eV": 0.55}, "shares_at_the_fermi_level_percent": {"Sc 3d": 66, "P 3p": 19, "the rest": 15}, "states_at_the_fermi_level_per_eV_per_atom_of_its_element": {"Sc 3d": 0.19, "P 3p": 0.055}}, "structure": {"cell": {"a": 7.054, "c": 3.572}, "sites": [["Sc", "4g", 0.1538, 0.6538, 0], ["Mg", "2b", 0, 0, 0.5], ["P", "4h", 0.3468, 0.8468, 0.5]], "relaxed_in": "r²SCAN", "starting_structure": "a calculated one from the Alexandria database"}, "ground_state": {"method": "r²SCAN", "program": "our DFT code", "energy_above_hull_meV_per_atom": 129, "magnetic_order": "none"}, "notes_on_the_results": {"notes": ["Part of Sc 3d lies far down, among the s bands, which pull its lower mark down to −7.6 eV, so that isn't given as a value.", "Within 1.5 eV of the Fermi level the density of states, per eV and atom and averaged over about 0.1 eV, is highest (0.92) at +0.65 eV. It stays above half of that from +0.33 to +1.28 eV. Within 1.5 eV of the Fermi level it is lowest (0.088) at −0.20 eV."]}, "run_times": {"this_property": ["Our DFT code, r²SCAN single point with density of states (10 atoms, 250 k-points, 1,800-point k-mesh for the density of states): 14 s on 16 vCPUs (AMD EPYC)."]}}